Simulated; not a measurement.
{"formula": "Fr4Mn3F10", "space_group": "I4/mmm", "property": "electric field gradients and quadrupole couplings", "method": {"name": "r²SCAN+U (U = 1.7 eV on Mn)", "program": "dft", "known_error": "In our tests on 74 crystals, none a known magnet or with a U, 83 quadrupole couplings lay typically 10% from the measured ones, but small ones can be far off, and in four salts with nearly degenerate d orbitals Fe's Mössbauer splittings were mostly 1.6 to 3 times too large."}, "notes": ["The gradients are for atoms at rest. Vzz is the tensor's principal value of largest size. A coupling is the size of eQVzz/h, for the isotope's tabulated quadrupole moment Q (Stone, IAEA, INDC(NDS)-0833, 2021). A site's number counts its element's sites in the structure's order.", "We haven't compared a gradient at Fr1 and Fr2 with measurement, so the known error doesn't cover it.", "The gradients are those of the magnetic state, whose order, uneven filling of the orbitals or slight distortion can give a site a gradient or an asymmetry that the structure's symmetry forbids. Where it makes a site's atoms differ, the largest is given. An NQR line leaves out the hyperfine field of that order, which would split it.", "The values leave out spin–orbit coupling.", "The remaining notes are on the crystal's structure and ground state.", "Nearly all the compounds of Fr from which the hull is built are copies of like elements' compounds, so a missing competing phase is likelier than usual.", "In our tests on five chlorides and bromides, the gap in r²SCAN with a U was up to 1.5 eV too narrow. We have tested no fluoride, whose gap may be several eV too narrow.", "r²SCAN+U can choose the wrong magnetic order, or give one to a crystal that really has none."], "values": {"sites": {"Fr1": {"Vzz_1e21_V_per_m2": 4.41, "asymmetry": 0.0}, "Fr2": {"Vzz_1e21_V_per_m2": -0.128, "asymmetry": 0.05}, "Mn1": {"Vzz_1e21_V_per_m2": -0.25, "asymmetry": 0.0, "Vzz_axis": "along c (towards a neighbouring F)", "isotope": "55Mn", "quadrupole_coupling_size_MHz": 2.02, "highest_NQR_line_MHz": 0.607}, "Mn2": {"Vzz_1e21_V_per_m2": -2.07, "asymmetry": 0.0, "Vzz_axis": "along c (towards a neighbouring F)", "isotope": "55Mn", "quadrupole_coupling_size_MHz": 16.5, "highest_NQR_line_MHz": 4.96}, "F1": {"Vzz_1e21_V_per_m2": 7.79, "asymmetry": 0.0}, "F2": {"Vzz_1e21_V_per_m2": 7.79, "asymmetry": 0.0}, "F3": {"Vzz_1e21_V_per_m2": 4.16, "asymmetry": 0.0}, "F4": {"Vzz_1e21_V_per_m2": 7.03, "asymmetry": 0.03}}}, "structure": {"cell": {"a": 4.384, "c": 32.681}, "sites": [["Fr", "4e", 0, 0, 0.2966], ["Fr", "4e", 0, 0, 0.4326], ["Mn", "2a", 0, 0, 0], ["Mn", "4e", 0, 0, 0.1337], ["F", "4c", 0, 0.5, 0], ["F", "4e", 0, 0, 0.0667], ["F", "4e", 0, 0, 0.1974], ["F", "8g", 0, 0.5, 0.1351]], "relaxed_in": "r²SCAN+U (U = 1.7 eV on Mn)", "starting_structure": "a guess, made by putting other elements into another crystal's structure, with its cell estimated from like compounds, by learned potentials and a fit to DFT's volumes"}, "ground_state": {"method": "r²SCAN+U", "program": "dft", "energy_above_hull_meV_per_atom": 10, "magnetic_order": "antiferromagnetic"}, "notes_on_the_results": {"notes": ["By Löwdin's projections, Mn1's d orbitals hold 5.18 electrons, and dxy + dx²−y² − (dxz + dyz)/2 − dz² is 0.00, with z along the axis of Vzz; Mn2's d orbitals hold 5.19 electrons, and dxy + dx²−y² − (dxz + dyz)/2 − dz² is −0.01, with z along the axis of Vzz. These counts move charge from anions to cations, so they compare only between sites with like neighbours, and to about 0.03 electron. A positive imbalance makes Vzz more positive, but uneven p orbitals, which aren't counted, often outweigh it."]}, "run_times": {"this_property": ["r²SCAN+U single point with electric field gradients (34 atoms, 72 k-points, spin-polarised): 86 s on 16 vCPUs (Intel Xeon).", "r²SCAN+U single point (34 atoms, 72 k-points, spin-polarised): 1.9 min on 16 vCPUs (Intel Xeon).", "Together these used 53 vCPU-minutes."]}}